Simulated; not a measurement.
{"formula": "CoV3O8", "space_group": "P1", "property": "orbital make-up of the electronic states", "method": {"name": "r²SCAN+U (U = 2.3 eV on Co and 1 eV on V), with Löwdin's projections of the states", "program": "our DFT code", "known_error": "In our tests on eleven compounds of Cr to Ni, VASP's U, which acts on other orbitals than our DFT code's, gave the d states 1 to 9 points more of the valence edge, in one made the lowest empty state another band's, and moved the d states' centre up by up to 0.4 eV and the anion's p down by up to 0.6 in the five where those were compared, while another choice of orbitals often changes a share by 10 to 60% of itself."}, "notes": ["Our DFT code projects the states on free atoms' orbitals, made orthogonal by Löwdin's method, and our own script averages over energy, so counts and shares are approximate.", "A shell's centre is the mean energy of the middle 80% of its filled states, over all its element's atoms, and its marks are the means around their 10% and 90% points. Its count includes its share of the bonds, so a formally empty shell has one too.", "What a shell has below the lowest energy that is counted, as in the 2s bands of N, O and F, is left out, so its count can be short.", "Energies are from the valence-band top, and states are counted down to −12 eV. A shell may have gaps between its marks, so its centre is a mean and needn't be a level. Weight in a distant band can pull a mark far out, and the centre too.", "The U lowers the filled states of the shell that it acts on and raises the empty ones, so these figures depend on its size.", "The shares of the highest filled and the lowest empty state are means over any states that are degenerate with them. Those within 0.3 eV can differ, since a flatter band nearby can outweigh that state.", "The rest of the states lies in shells that aren't named, such as most elements' outer s, or in no orbital, as between the atoms. Most metals' empty p shells aren't projected on, so their neighbours' counts and shares take in part of that weight.", "The remaining notes are on the crystal's structure and ground state.", "In our tests on oxides, the gap in r²SCAN with a U missed measured ones by 0.5 eV on average, and was about as often too wide as too narrow.", "r²SCAN+U can choose the wrong magnetic order, or give one to a crystal that really has none."], "caution": "The crystal's structure or ground state is in some doubt; see the notes after the results.", "values": {"filled_shells": {"Co 3d": {"electrons_per_atom": 7.1, "centre_eV": -3.73, "lower_mark_eV": -6.6, "upper_mark_eV": -1.3}, "V 3d": {"electrons_per_atom": 2.9, "centre_eV": -5.01, "lower_mark_eV": -6.3, "upper_mark_eV": -1.6}, "O 2p": {"electrons_per_atom": 4.8, "centre_eV": -4.36, "lower_mark_eV": -6.2, "upper_mark_eV": -2.5}}, "shares_within_0.3_eV_of_the_valence_band_top_percent": {"V 3d": 71, "O 2p": 26, "Co 3d": 1, "the rest": 3}, "shares_within_0.3_eV_of_the_conduction_band_bottom_percent": {"V 3d": 74, "O 2p": 22, "Co 3d": 2, "the rest": 3}, "shares_of_the_highest_filled_state_percent": {"V 3d": 67, "O 2p": 29, "Co 3d": 2, "the rest": 2}, "shares_of_the_lowest_empty_state_percent": {"V 3d": 74, "O 2p": 21, "Co 3d": 2, "the rest": 3}}, "structure": {"cell": {"a": 5.773, "b": 5.72, "c": 7.887, "alpha": 89.59, "beta": 89.69, "gamma": 89.62}, "sites": [["Co", "1a", 0, 0, 0], ["V", "1a", 0.0093, 0.5026, 0.7467], ["V", "1a", 0.4973, 0.9346, 0.2516], ["V", "1a", 0.5101, 0.4319, 0.4993], ["O", "1a", 0.0185, 0.772, 0.8229], ["O", "1a", 0.034, 0.3064, 0.901], ["O", "1a", 0.2367, 0.4649, 0.5965], ["O", "1a", 0.2349, 0.9484, 0.1676], ["O", "1a", 0.5204, 0.1483, 0.4122], ["O", "1a", 0.5418, 0.6545, 0.3458], ["O", "1a", 0.6998, 0.9797, 0.1059], ["O", "1a", 0.7432, 0.4595, 0.6409]], "relaxed_in": "r²SCAN+U (U = 2.3 eV on Co and 1 eV on V)", "starting_structure": "a calculated one from the Materials Project"}, "ground_state": {"method": "r²SCAN+U", "program": "our DFT code", "energy_above_hull_meV_per_atom": 78, "magnetic_order": "antiferromagnetic"}, "notes_on_the_results": {"notes": ["The remaining notes are on the crystal's structure and ground state.", "The crystal's relaxation moved far from the starting structure.", "The crystal lies 78 meV per atom above another structure of this formula, one from the Materials Project in space group Iba2.", "In rougher runs, whose k-points may differ, another magnetic order lies only 3.5 meV per magnetic atom above the one that is given, and has a gap in r²SCAN+U that is about 0.5 eV narrower.", "The electrons with a U may settle in several states, and this is the lowest that a search found in this cell."]}, "run_times": {"this_property": ["Our DFT code, r²SCAN+U single point with density of states (24 atoms, 4×4×4 k-mesh, 7×7×7 k-mesh for the density of states, spin-polarised): 7.0 min on 16 vCPUs (Intel Xeon)."]}}